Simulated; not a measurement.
{"material": "amorphous Si₉₀H₁₀ at 2.199 g/cm³", "nominal_atomic_percent": {"H": 10.0, "Si": 90.0}, "how_its_cells_were_made": "Learned potentials (NEPs) cooled 6 melts of about 107 atoms (starting temperature 2100 to 2300 K) at 4.8 to 320 K/ps, at the stated density. Of several coolings of each, the amorphous one of lowest energy was annealed by the learned potential PET-MAD. The amorphous ones were 6 from NEP89. VASP, in r²SCAN+rVV10 without spin, then relaxed each glass's atoms at 0 K. Springs hindered gas molecules from forming while it was hot. The density is an input. So fast a quench leaves far more dangling bonds than a real film has, and the composition may really crystallise or unmix.", "cell": "Number 1 of 6. One cell's values scatter about the glass's.", "atoms_in_the_cell": {"H": 10, "Si": 95}, "structure": {"method": "A learned potential's quench, last relaxed in r²SCAN+rVV10 by our DFT code.", "cubic_cell_side_angstrom": 12.646, "positions_angstrom": {"H": [[5.76, 11.4, 8.45], [7.55, 12.47, 7.08], [2.51, 1.01, 7.06], [4.52, 0.49, 5.86], [0.6, 12.47, 4.96], [3.72, 10.74, 5.5], [6.14, 10.9, 5.92], [4.23, 0.08, 9.1], [5.89, 1.02, 10.12], [2.6, 5.26, 7.45]], "Si": [[1.07, 10.57, 7.3], [2.34, 7.6, 2.81], [1.7, 3.63, 9.95], [1.45, 11.27, 2.39], [10.04, 7.83, 4.47], [3.58, 1.61, 6.19], [8.39, 0.49, 6.03], [11.53, 0.96, 0.51], [3.28, 12.39, 10.19], [11.6, 4.24, 4.66], [3.9, 8.71, 1.5], [6.46, 10.34, 9.23], [9.18, 9.79, 5.41], [6.28, 2.28, 9.42], [7.29, 5.49, 11.58], [11.9, 11.84, 2.0], [5.83, 9.26, 2.82], [10.27, 5.52, 1.27], [5.51, 4.09, 10.7], [11.35, 9.61, 11.86], [8.87, 6.33, 5.96], [5.01, 12.54, 1.37], [2.06, 1.56, 11.0], [8.78, 10.57, 9.35], [5.93, 2.04, 1.16], [12.45, 12.21, 6.21], [2.35, 10.19, 0.54], [11.41, 6.24, 10.06], [8.41, 11.19, 1.02], [7.5, 9.4, 12.43], [0.83, 8.61, 12.18], [9.26, 0.04, 10.12], [10.07, 4.39, 6.43], [0.46, 7.24, 8.78], [6.6, 8.44, 7.96], [0.24, 2.77, 1.5], [12.62, 0.7, 11.2], [11.79, 1.47, 7.37], [2.39, 2.08, 0.61], [2.64, 9.74, 5.78], [2.53, 2.19, 4.08], [7.31, 0.95, 4.0], [3.71, 7.65, 6.13], [1.35, 6.74, 0.85], [8.66, 7.41, 8.04], [3.82, 4.57, 9.08], [10.25, 11.89, 5.33], [0.53, 5.94, 5.11], [10.98, 4.56, 8.56], [4.88, 3.02, 7.63], [12.42, 11.18, 10.48], [6.15, 5.04, 7.32], [4.18, 7.71, 10.53], [5.64, 8.04, 4.8], [8.22, 2.22, 0.67], [5.98, 2.86, 3.4], [6.71, 11.57, 2.67], [8.63, 2.06, 9.23], [9.28, 0.38, 12.45], [1.99, 8.46, 10.13], [3.58, 6.83, 0.09], [11.02, 0.63, 3.58], [12.27, 8.13, 5.09], [9.05, 4.18, 12.3], [11.4, 0.3, 9.34], [7.43, 8.03, 1.65], [9.75, 4.22, 3.17], [12.16, 8.84, 7.35], [2.82, 6.09, 4.52], [9.05, 6.77, 10.26], [0.1, 2.34, 3.83], [7.44, 4.71, 3.27], [3.86, 4.13, 3.52], [1.31, 9.39, 3.9], [9.25, 8.96, 10.98], [0.31, 3.39, 8.11], [10.48, 10.05, 1.38], [9.52, 2.22, 7.07], [10.23, 3.41, 10.44], [9.73, 7.8, 2.13], [12.39, 4.4, 11.12], [4.76, 6.92, 8.22], [1.08, 5.43, 7.31], [6.72, 5.97, 5.14], [4.11, 11.35, 12.12], [4.39, 3.34, 0.05], [6.72, 5.86, 1.29], [12.49, 4.94, 0.74], [4.5, 5.17, 1.42], [9.19, 1.93, 2.81], [9.88, 9.39, 7.63], [5.49, 9.65, 11.22], [1.79, 10.7, 9.48], [6.88, 9.61, 5.94], [2.95, 0.53, 2.38]]}}, "density": {"method": "It's an input.", "g_per_cm3": 2.2}, "pressure": {"method": "The static pressure at that density, in r²SCAN+rVV10 by our DFT code.", "known_error": "It was within 1.5 GPa of VASP's in 19 films. It depends on the quench, and isn't a prediction of a deposited film's stress.", "gpa": -0.1}, "thermal_conductivity": {"method": "Calculated by the harmonic theory of Allen and Feldman, in r²SCAN+rVV10 without spin, by our plane-wave PAW DFT code. That relaxed the cell's atoms again at its volume, to 0.003 eV/Å, and found its force constants by perturbation theory, at 500 eV and the k-point (¼, ¼, ¼). They were interpolated to 4×4×4 wavevectors. The long-ranged forces of the Born charges are left out in this cell, where the filled and empty levels at that k-point, which may be a defect's, lie within 0.5 eV, and the levels there are smeared by 0.05 eV. A mode's diffusivity sums its couplings to the others by the heat flux, and we gave that sum's delta function a Gaussian's standard deviation of 1.1 meV, which is four spacings of the lower half of the modes. The modes have Bose–Einstein statistics, and the structure is frozen at every temperature. Anharmonicity, the long free paths of sound waves, any electrons' heat and a film's interfaces are left out.", "known_error": "It failed its check, and can read far too low. For 17 films of silicon nitride, silicon and carbon at room temperature, it gave a median 0.7 of the measured value, and 0.4 to 1.0 for eight in ten. It told them apart no better than one constant does. Hydrogenated silicon came out at a third of the measured value, and a bulk diamond-like carbon at under a tenth. Three carbon films read 0.8 to 1.5 at room temperature, and 0.4 to 0.9 at 100 K.", "cautions": ["Some of these results are doubtful; see the notes after them."], "at_300_k_w_per_m_k": 0.636, "along_x_y_and_z_at_300_k_w_per_m_k": [0.659, 0.66, 0.59], "by_temperature_w_per_m_k": {"100 K": 0.391, "150 K": 0.507, "200 K": 0.573, "250 K": 0.612, "300 K": 0.636, "400 K": 0.663, "500 K": 0.676, "600 K": 0.684}, "notes_on_the_results": {"cautions": ["In this cell, halving or doubling the Gaussian changes the value at 100 K by 15%."]}}, "run_times": ["r²SCAN+rVV10 relaxation, perturbation theory and Allen–Feldman sums in our DFT code (105 atoms): 1,576 s on 16 vCPUs (AMD EPYC)."]}